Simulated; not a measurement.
{"formula": "Cu2CdCl4", "space_group": "P-42m", "property": "orbital make-up of the electronic states", "method": {"name": "r²SCAN, with Löwdin's projections of the states", "program": "our DFT code", "known_error": "In our tests on 61 crystals, our DFT code and VASP agreed within 0.05 eV on a centre and 1 point on a share nine times in ten, but another choice of orbitals often changes a share by 10 to 60% of itself, and typically moves a centre by 0.1 eV, or by 0.3 for an early metal's d and 0.7 for a metal's p."}, "notes": ["Our DFT code projects the states on free atoms' orbitals, made orthogonal by Löwdin's method, and our own script averages over energy, so counts and shares are approximate.", "A shell's centre is the mean energy of the middle 80% of its filled states, over all its element's atoms, and its marks are the means around their 10% and 90% points. Its count includes its share of the bonds, so a formally empty shell has one too.", "In our tests against measurement (in arXiv:1505.05245 and arXiv:2007.11150), r²SCAN put the d states of Zn and Cd 1.6 to 3.2 eV too high.", "Energies are from the valence-band top, and states are counted down to −12 eV, or −17 for Cd 4d and Cl 3p. A shell may have gaps between its marks, so its centre is a mean and needn't be a level. Weight in a distant band can pull a mark far out, and the centre too.", "The shares of the highest filled and the lowest empty state are means over any states that are degenerate with them. Those within 0.3 eV can differ, since a flatter band nearby can outweigh that state.", "The remaining notes are on the crystal's structure and ground state.", "r²SCAN binds monovalent Cu in halides too weakly against divalent Cu and the metal, by 0.3 to 0.5 eV for each Cu atom in our tests against measurement. So it makes the real CuCl, CuBr and CuI unstable, and halides with less Cu too stable.", "r²SCAN puts Cu's and Ag's filled d levels too high, so such a compound's gap is typically 1 to 2 eV too narrow, and can close."], "caution": "Some of these results are doubtful; see the notes after them.", "values": {"filled_shells": {"Cu 3d": {"electrons_per_atom": 9.9, "centre_eV": -0.76, "lower_mark_eV": -2.6, "upper_mark_eV": -0.2}, "Cd 4d": {"electrons_per_atom": 10.0, "centre_eV": -9.26, "lower_mark_eV": -9.4, "upper_mark_eV": -8.5}, "Cl 3p": {"electrons_per_atom": 5.6, "centre_eV": -4.61, "lower_mark_eV": -6.0, "upper_mark_eV": -2.5}}, "shares_within_0.3_eV_of_the_valence_band_top_percent": {"Cu 3d": 80, "Cl 3p": 18, "the rest": 2}, "shares_within_0.3_eV_of_the_conduction_band_bottom_percent": {"Cl 3p": 14, "Cu 3d": 3, "the rest": 83}, "shares_of_the_highest_filled_state_percent": {"Cu 3d": 77, "Cl 3p": 23, "the rest": 1}, "shares_of_the_lowest_empty_state_percent": {"Cl 3p": 11, "Cu 3d": 3, "the rest": 87}}, "structure": {"cell": {"a": 5.374, "c": 5.671}, "sites": [["Cu", "2e", 0.5, 0, 0], ["Cd", "1b", 0.5, 0.5, 0.5], ["Cl", "4n", 0.2383, 0.2383, 0.2346]], "relaxed_in": "r²SCAN", "starting_structure": "a calculated one, made by putting other elements into a structure from the Materials Project or the Crystallography Open Database and relaxing it with the learned potential PET-OMat"}, "ground_state": {"method": "r²SCAN", "program": "our DFT code", "energy_above_hull_meV_per_atom": 68, "magnetic_order": "none"}, "notes_on_the_results": {"notes": ["The rest of the states lies in shells that aren't named, such as most elements' outer s, or in no orbital, as between the atoms. At the conduction-band bottom it is so large that the named shells are a poor description. Most metals' empty p shells aren't projected on, so their neighbours' counts and shares take in part of that weight."]}, "run_times": {"this_property": ["Our DFT code, r²SCAN single point with density of states (7 atoms, 5×5×5 k-mesh, 1,210-point k-mesh for the density of states): 16 s on 16 vCPUs (Intel Xeon)."]}}